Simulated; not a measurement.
{"formula": "UB4", "space_group": "P4/mbm", "property": "relaxed structure and ground state", "method": {"name": "LAK", "program": "VASP 6.6.1", "in_general": "The crystal is relaxed with density functional theory in VASP, a plane-wave PAW code, using LAK, a meta-GGA functional, with spin. DFT starts from a learned potential's guess (PET-MAD or PET-OMat) where that lies near the starting structure, and from the starting structure too where the guess goes far. A few collinear magnetic orders are tried wherever a moment survives, and the relaxation keeps the starting symmetry unless such an order lowers it. All this is at 0 K, for perfectly ordered crystals, without zero-point energy, spin–orbit coupling, a Hubbard U or long-range dispersion forces. VASP gives the energies, forces and stresses, and our own optimiser moves the atoms and the cell, with the stress corrected for the finite cutoff.", "caveats": ["The moments on uranium are the spins alone, without the orbital moment, which opposes the spin and is usually as large or larger. The real moments on uranium, and their order, may be quite different, and in many such metals they vanish.", "Spin–orbit coupling, which is left out, splits the 5f bands of uranium, and DFT can miss strong correlation in them, so the real states at the Fermi level may be quite different."]}, "notes": ["The moments on uranium are the spins alone, without the orbital moment, which opposes the spin and is usually as large or larger. The real moments on uranium, and their order, may be quite different, and in many such metals they vanish.", "Uranium has no stable isotope, so this crystal is radioactive."], "caution": "Some of these results are doubtful; see the notes after them.", "structure": {"cell": {"a": 7.139, "c": 4.037}, "sites": [["U", "4g", 0.1883, 0.6883, 0], ["B", "4e", 0, 0, 0.2001], ["B", "4h", 0.4118, 0.9118, 0.5], ["B", "8j", 0.0379, 0.1766, 0.5]], "relaxed_in": "LAK", "starting_structure": "a measured one from the Crystallography Open Database", "before_relaxation": {"space_group": "P4/mbm", "cell": {"a": 7.08, "c": 3.978}, "sites": [["U", "4g", 0.19, 0.69, 0], ["B", "4e", 0, 0, 0.213], ["B", "4h", 0.414, 0.914, 0.5], ["B", "8j", 0.042, 0.174, 0.5]]}}, "values": {"volume_Å3_per_atom": 10.29, "density_g_per_cm3": 9.08, "formation_energy_eV_per_atom": -0.6, "band_gap_eV": 0.0, "magnetic_order": "antiferromagnetic", "net_spin_moment_μB_per_formula_unit": 0.0, "largest_atomic_spin_moment_μB": 1.98}, "measured": ["Measured at an unlisted temperature: a = 7.080 Å and c = 3.978 Å (Blum and Bertaut, Acta Crystallographica, 1954; COD 1008113). The relaxed volume is 3.2% larger. In the measured cell, the relaxed fractional coordinates put every atom within 0.06 Å of its measured place."], "notes_on_the_results": {"notes": ["Relaxed UB₄: space group P4/mbm, 20 atoms in the primitive cell, 10.29 Å³ per atom, 9.08 g/cm³", "Neighbours: U has 18 B at 2.72 to 3.03 Å and 5 U (4 at 3.68 and 1 at 3.80 Å). B1 has 5 B (1 at 1.62 and 4 at 1.77 Å) and 4 U at 2.72 Å. B2 has 3 B (2 at 1.72 and 1 at 1.78 Å) and 6 U (4 at 2.91 and 2 at 3.03 Å). B3 has 5 B (1 at 1.72, 2 at 1.77 and 2 at 1.82 Å) and 4 U (2 at 2.76 and 2 at 2.81 Å).", "Formation energy: −0.600 eV per atom, from distorted γ-U (space group Fmmm, antiferromagnetic in LAK, unlike the real metal; LAK puts this form 40 meV per atom lower than α-U) and α-rhombohedral B (space group R-3m).", "Magnetism: antiferromagnetic, with no net moment. Spins are opposed in half of the U–U pairs at 3.68 Å and in all at 3.80 Å. The spins form alternating (101) layers, 1.8 Å apart. The moments within atomic spheres, whose radii are about 0.4 of each atom's shortest bond and so grow with it, are U ±1.98 μB.", "This is the lowest state found from 12 collinear starts. On the structure relaxed from parallel spins, rougher runs with fewer k-points give the states these energies in meV per U, by the share of U–U pairs that are opposed: this order (half at 3.68 Å, all at 3.74 Å and none at 4.05 Å), −53; half at 3.68 Å, none at 3.74 Å and none at 4.05 Å, −10.7; parallel, 0; half at 3.68 Å, all at 3.74 Å and all at 4.05 Å, +7.9; all at 3.68 Å, none at 3.74 Å and all at 4.05 Å, +75. With each relaxed and with the full k-points, this state lies 49 meV per U below parallel spins. The list leaves out further states, from +8.3 up.", "The fillings of the 5f orbitals in these states weren't compared, so some of the difference between them may not be a coupling of the spins. A test from parallel spins can end in the filling that they have here, and so can't rule that out.", "Band gap (LAK): none, as the valence and conduction bands overlap, by at least 0.14 eV. The density of states at the Fermi level, averaged over about 0.1 eV, is 0.24 per eV per atom. Spin–orbit coupling, which is left out, splits the 5f bands of uranium, and DFT can miss strong correlation in them, so the real states at the Fermi level may be quite different."]}, "run_times": {"this_calculation": ["VASP, LAK single point, 9 runs (light settings): from 2.7 min (20 atoms, 128 k-points) to 30 min (40 atoms, 64 k-points, spin-polarised) on 4 vCPUs, summing to 2.1 h.", "VASP, LAK single point, 7 runs (spin-polarised): from 9.1 min (20 atoms, 216 k-points) to 3.0 h (40 atoms, 64 k-points, light settings) on 16 vCPUs, summing to 6.7 h.", "The learned potential PET-OMat, finite-difference Hessian to precondition DFT's relaxation, 7 runs: from 8 s to 16 s (both of those: 20 atoms) on 4 vCPUs, summing to 80 s.", "VASP, LAK relaxation, 7 runs (spin-polarised): from 11 min (20 atoms, 224 k-points, 3 steps) to 2.2 h (40 atoms, 54 k-points, 4 steps) on 16 vCPUs, summing to 3.6 h.", "VASP, LAK single point with band energies (20 atoms, 224 k-points, bands at 451 k-points, spin-polarised): 41 min on 16 vCPUs (AMD EPYC).", "Together these used 185 vCPU-hours."]}}